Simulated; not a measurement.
{"formula": "LiGe2N3", "space_group": "Cmc2_1", "property": "phonon spectrum", "method": {"name": "harmonic phonons by finite displacements in r²SCAN", "program": "The DFT code for the forces and phonopy 4.13 for the interpolation, with our own scripts for the force constants and sums", "known_error": "In our tests of r²SCAN on insulators without moments, the highest optical frequency at Γ, without any longitudinal shift, was typically 1.3% from the measured one (91 crystals) and the entropy at 298 K 1.2% (62), with nine in ten within about 6 and 4%, but one soft polar mode was 30% too low."}, "notes": ["The force constants are from frozen waves at 6 distinct wavevectors, on a superlattice that is at least 10 Å across.", "The LO–TO splitting is from Born charges and ε∞ found by perturbation theory with r²SCAN.", "The optical frequencies at Γ are without the shift of the longitudinal modes.", "The sums over the modes are given whether or not the crystal survives to each temperature, and leave out anharmonicity and thermal expansion.", "An instability between the calculated wavevectors could be missed, as could a weak one to a uniform strain.", "The Debye temperature is that of a Debye spectrum with the same mean frequency, and can lie far from the usual one, which rests on the sound waves.", "The dispersion's lines are in the reciprocal axes of the conventional cell, and run from Γ up to the wave that doubles the primitive cell. A point with * is interpolated, which is least sure for the lowest branches, and can make a real mode imaginary. At ζ = 0 the longitudinal modes have their shift for that direction.", "Wavevectors q are in the reciprocal axes of the conventional cell.", "The remaining notes are on the crystal's structure and ground state.", "The gap in r²SCAN is typically 20 to 30% too narrow, by our tests."], "structure": {"cell": {"a": 9.542, "b": 5.514, "c": 5.046}, "sites": [["Li", "4a", 0, 0.158, 0], ["Ge", "8b", 0.1635, 0.3332, 0.4952], ["N", "4a", 0, 0.2016, 0.5971], ["N", "8b", 0.1874, 0.3518, 0.1269]], "relaxed_in": "r²SCAN", "starting_structure": "a calculated one from the Materials Project"}, "values": {"has_imaginary_modes": false, "highest_frequency_cm-1": 957, "optical_frequencies_at_gamma_cm-1": [166, 169, 242, 242, 276, 277, 305, 306, 327, 329, 335, 374, 380, 390, 399, 422, 433, 444, 445, 458, 467, 603, 605, 666, 701, 710, 723, 746, 764, 781, 782, 878, 880], "highest_longitudinal_frequency_at_gamma_cm-1": 957, "frequencies_at_zone_boundary_cm-1": {"q = (1, 0, 0)": [96, 108, 165, 198, 204, 215, 223, 223, 240, 283, 292, 320, 334, 349, 362, 384, 399, 409, 413, 415, 449, 460, 466, 495, 602, 627, 662, 702, 732, 732, 746, 774, 796, 814, 869, 951], "q = (0, 0, 1/2)": [118, 118, 125, 125, 187, 187, 190, 190, 280, 280, 323, 323, 330, 330, 392, 392, 398, 398, 450, 450, 453, 453, 479, 479, 611, 611, 694, 694, 727, 727, 772, 772, 805, 805, 877, 877], "q = (1/2, 1/2, 0)": [121, 139, 145, 158, 177, 208, 235, 239, 269, 269, 292, 306, 336, 344, 385, 391, 394, 405, 406, 414, 446, 463, 475, 483, 616, 620, 680, 692, 740, 741, 770, 772, 786, 801, 895, 900], "q = (1/2, 1/2, 1/2)": [148, 148, 173, 173, 190, 190, 217, 217, 261, 261, 284, 284, 293, 293, 396, 396, 414, 414, 433, 433, 471, 471, 490, 490, 624, 624, 711, 711, 713, 713, 760, 760, 812, 812, 886, 886], "q = (1, 0, 1/2)": [155, 155, 171, 171, 197, 197, 217, 217, 250, 250, 269, 269, 318, 318, 387, 387, 412, 412, 435, 435, 465, 465, 508, 508, 619, 619, 709, 709, 709, 709, 751, 751, 810, 810, 901, 901]}, "dispersion_cm-1": {"(ζ, 0, 0)": {"ζ = 0": [0, 0, 0, 166, 169, 242, 243, 276, 277, 305, 306, 329, 330, 335, 374, 380, 394, 399, 422, 433, 445, 458, 467, 495, 603, 605, 666, 710, 723, 745, 746, 764, 781, 806, 878, 957], "ζ = 1/2*": [69, 72, 130, 173, 180, 227, 230, 243, 277, 288, 310, 322, 322, 349, 355, 385, 397, 412, 417, 426, 448, 459, 465, 495, 602, 615, 664, 706, 727, 738, 747, 775, 782, 810, 875, 954], "ζ = 1": [96, 108, 165, 198, 204, 215, 223, 223, 240, 283, 292, 320, 334, 349, 362, 384, 399, 409, 413, 415, 449, 460, 466, 495, 602, 627, 662, 702, 732, 732, 746, 774, 796, 814, 869, 951]}, "(0, ζ, 0)": {"ζ = 0": [0, 0, 0, 166, 169, 242, 243, 277, 279, 306, 307, 327, 329, 335, 374, 380, 390, 399, 427, 433, 444, 457, 458, 478, 605, 633, 666, 701, 723, 746, 764, 781, 782, 843, 878, 880], "ζ = 1/2*": [107, 130, 153, 169, 174, 211, 221, 244, 255, 278, 300, 313, 330, 353, 386, 386, 389, 406, 410, 415, 447, 458, 465, 489, 608, 631, 678, 694, 732, 750, 769, 772, 777, 823, 875, 908], "ζ = 1": [96, 108, 165, 198, 204, 215, 223, 223, 240, 283, 292, 320, 334, 349, 362, 384, 399, 409, 413, 415, 449, 460, 466, 495, 602, 627, 662, 702, 732, 732, 746, 774, 796, 814, 869, 951]}, "(0, 0, ζ)": {"ζ = 0": [0, 0, 0, 166, 169, 242, 243, 276, 277, 305, 308, 327, 330, 335, 374, 380, 390, 422, 431, 433, 444, 445, 467, 472, 603, 614, 701, 710, 723, 740, 764, 781, 782, 830, 878, 880], "ζ = 1/4*": [65, 71, 126, 156, 159, 209, 213, 236, 261, 299, 303, 338, 339, 342, 386, 390, 391, 408, 436, 441, 447, 456, 468, 477, 606, 613, 696, 710, 716, 736, 767, 779, 788, 822, 877, 879], "ζ = 1/2": [118, 118, 125, 125, 187, 187, 190, 190, 280, 280, 323, 323, 330, 330, 392, 392, 398, 398, 450, 450, 453, 453, 479, 479, 611, 611, 694, 694, 727, 727, 772, 772, 805, 805, 877, 877]}}, "density_of_states": {"bin_width_cm-1": 50, "percent_of_modes": [0, 1, 5, 9, 7, 8, 8, 7, 11, 10, 0, 0, 6, 3, 9, 7, 4, 4, 2, 0]}, "mean_frequency_cm-1": 458, "mean_frequency_by_element_cm-1": {"Li": 402, "Ge": 283, "N": 594}, "debye_temperature_of_the_mean_frequency_K": 879, "widest_gap_cm-1": 94, "branch_groups": [{"branches": 24, "range_cm-1": [0, 508], "kinetic_energy_percent": {"Ge": 46, "N": 30, "Li": 25}}, {"branches": 2, "range_cm-1": [602, 633], "kinetic_energy_percent": {"N": 81, "Ge": 16}}, {"branches": 8, "range_cm-1": [662, 843], "kinetic_energy_percent": {"N": 92}}, {"branches": 2, "range_cm-1": [869, 957], "kinetic_energy_percent": {"N": 92}}], "zero_point_energy_meV_per_atom": 85.2, "vibrational_free_energy_meV_per_atom": {"50 K": 85, "100 K": 85, "200 K": 79, "298 K": 68, "600 K": 1, "1000 K": -141}, "vibrational_entropy_J_per_K_mol_atoms": {"50 K": 0.4, "100 K": 2.4, "200 K": 8.3, "298 K": 14.0, "600 K": 27.9, "1000 K": 39.7}, "isochoric_heat_capacity_J_per_K_mol_atoms": {"50 K": 1.2, "100 K": 5.1, "200 K": 12.2, "298 K": 16.7, "600 K": 22.2, "1000 K": 23.9}, "isochoric_specific_heat_at_298_K_J_per_g_K": 0.517, "mean_on_site_force_constant_N_per_m": {"Li": 69, "Ge": 463, "N": 331}, "rms_displacement_along_one_axis_at_298_K_Å": {"Li": 0.1, "Ge": 0.055, "N": 0.068}, "rms_displacement_along_one_axis_at_0_K_Å": {"Li": 0.08, "Ge": 0.033, "N": 0.051}, "rms_displacement_by_axis_at_298_K_Å": {"Li": {"a": 0.1, "b": 0.094, "c": 0.104}, "Ge": {"a": 0.056, "b": 0.056, "c": 0.055}, "N": {"a": 0.068, "b": 0.067, "c": 0.067}}}, "ground_state": {"method": "r²SCAN", "program": "dft", "energy_above_hull_meV_per_atom": 0, "magnetic_order": "none"}, "notes_on_the_results": {"notes": ["The zone's boundary is listed only where a wave doubles the cell. The softest mode there has 78% of its kinetic energy on Ge and 21% on N, and moves the atoms mostly along b."]}, "run_times": {"this_property": ["r²SCAN single point, 21 runs (12 atoms, 128 k-points): 14 to 18 s each on 4 vCPUs (AMD EPYC), summing to 5.7 min.", "r²SCAN single point, 66 runs (24 atoms, 64 k-points): 9 to 19 s each on 16 vCPUs (AMD EPYC), summing to 13 min.", "r²SCAN DFPT permittivity and Born charges with their ground state (12 atoms, 72 k-points, further k-points of its own for the field's response): 14 s on 4 vCPUs (Intel Xeon 6975P-C).", "phonopy, phonon spectrum and thermal properties from given force constants (12 atoms): 3 s on 4 vCPUs (AMD EPYC).", "phonopy, phonon density of states from given force constants (12 atoms): 2 s on 4 vCPUs (AMD EPYC).", "phonopy, phonon dispersion from given force constants (12 atoms): 2 s on 4 vCPUs (AMD EPYC).", "Together these used 4.0 vCPU-hours."]}}